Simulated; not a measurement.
{"formula": "RbZn(HSeO3)2Cl", "space_group": "P2/c", "property": "point defect", "of": {"defect": "N on O's site", "site": ["O", "4g", 0.2463, 0.4523, 0.1157]}, "method": {"name": "r²SCAN supercell at one k-point, searched from several starting structures in PBEsol, corrected for its size, and set against HSE06's band edges", "program": "VASP 6.6.1, with our DFT code for the band edges and the permittivity, and pydefect 0.10.1 for the correction", "known_error": "Twenty-four acceptors' levels were 0.26 eV from measured ones on average, and mostly too deep; formation energies were 0.5 eV off for Schottky and Frenkel pairs, nearly all in halides, and a like calculation of neutral oxygen vacancies was 0.8 eV off."}, "notes": ["Charges from +1 to −1 were calculated, in a supercell of 104 atoms whose images lie 12.3 Å apart. There, at one mean-value k-point, away from Γ, VASP relaxed twelve defect structures with PBEsol, and then, with r²SCAN, the best at each charge that the defect held. A relaxation stops, often at its first step in the second functional, once it is predicted to gain under 4 meV more in the first or 8 meV in the second, and that gain is counted. One that runs out of steps may have up to 50 meV left. The size correction (after Kumagai and Oba) uses a static permittivity of 4.5 to 8.0 by axis. Of three sites it is on the one that is lowest at a charge of −1, by 0.39 and 0.64 eV in PBEsol. Its other charges were started only there, and on another site its levels may differ.", "The remaining notes are on the crystal's structure and ground state.", "The gap in r²SCAN is typically 20 to 30% too narrow, by our tests."], "caution": "Some of these results are doubtful; see the notes after them.", "structure": {"cell": {"a": 6.426, "b": 6.157, "c": 10.733, "beta": 103.28}, "sites": [["Rb", "2e", 0, 0.1628, 0.25], ["Zn", "2f", 0.5, 0.5605, 0.25], ["H", "4g", 0.0687, 0.341, 0.589], ["Se", "4g", 0.2954, 0.311, 0.9886], ["Cl", "2f", 0.5, 0.9338, 0.25], ["O", "4g", 0.0326, 0.2155, 0.926], ["O", "4g", 0.2463, 0.4523, 0.1157], ["O", "4g", 0.3135, 0.491, 0.3835]], "relaxed_in": "r²SCAN", "starting_structure": "a measured one from the Crystallography Open Database"}, "values": {"host_band_gap_eV": 5.9, "stable_charges": [1, 0, -1], "transition_levels": [{"charges": "+1/0", "above_valence_band_eV": 0.81, "below_conduction_band_eV": 5.09}, {"charges": "0/-1", "above_valence_band_eV": 1.63, "below_conduction_band_eV": 4.27}], "formation_energy_with_fermi_level_at_valence_band_top_eV": {"+1": 3.45, "0": 4.26, "-1": 5.89}, "formation_energy_with_fermi_level_in_mid_gap_eV": 2.94, "growth_for_these_energies": {"favours_the_defect": "most", "chemical_potentials_from_elements_at_0_K_eV": {"N": -1.03, "O": -1.2}, "in_equilibrium_with": ["N₂ gas at 1000 K and 1 bar", "elemental Se", "solid ZnSeO₃ from the Materials Project", "solid RbCl from the Materials Project", "solid ZnSeO₃·2H₂O (structure by analogy)"]}, "unpaired_electrons": {"+1": 2, "0": 1, "-1": 0}, "capture_of_a_carrier": {"charge_before": 0, "captures": "electron", "zero_phonon_line_eV": 4.27, "relaxation_energy_eV": 1.25, "mean_phonon_energy_meV": 102, "huang_rhys_factor": null, "classical_barrier_to_nonradiative_capture_eV": 1.83, "emission_peak_if_radiative_eV": 3.02, "emission_width_at_300_K_eV": 0.86}}, "ground_state": {"method": "r²SCAN", "program": "our DFT code", "energy_above_hull_meV_per_atom": 0, "magnetic_order": "none"}, "notes_on_the_results": {"notes": ["Aligned by the mean electrostatic potential, HSE06's valence-band top lies 0.60 eV below r²SCAN's, and its conduction-band bottom 0.39 eV above r²SCAN's, whose gap is 4.92 eV with the supercell's settings. Unless it is said below, a deep level stays put while those edges move, so its depth changes by that edge's shift.", "At a charge of −1, it has 1 H at 1.06 Å, 1 Se at 1.73 Å and 1 Zn at 1.96 Å, where O had 1 H at 1.69 Å, 1 Se at 1.71 Å and 1 Zn at 2.02 Å. At a charge of 0, with one unpaired electron and 68% of the atoms' spin on one N, it has 1 H at 1.10 Å, 1 Se at 1.83 Å and 1 Zn at 2.01 Å, where O had 1 H at 1.69 Å, 1 Se at 1.71 Å and 1 Zn at 2.02 Å. At a charge of +1, with two unpaired electrons and 65% of the atoms' spin on one N, it has 1 H at 1.80 Å, 1 Se at 1.87 Å and 1 Zn at 2.09 Å, where O had 1 H at 1.69 Å, 1 Se at 1.71 Å and 1 Zn at 2.02 Å.", "At a charge of 0 the defect can capture an electron from the conduction-band bottom, which frees 4.27 eV. The atoms then move, by 3.6 amu^½ Å in mass-weighted distance, and give 1.25 eV to phonons, so the emission peaks at 3.02 eV. Of that relaxation, 0.32 eV is the correction for the cell's size, mostly for the ions' polarisation beyond it. The motion and its forces are only those within the cell. By the forces that set off that motion, the phonons' mean energy is 102 meV, and so the Huang–Rhys factor is 12. That makes the band 0.84 eV wide at half its height in the cold, and 0.86 eV at 300 K. The two states' parabolas cross 1.8 eV up, which is the classical barrier to capture without light. Any error in HSE06's gap passes into these energies. Stiff modes rule the phonons' mean energy, and far softer ones the atoms' motion, so that Huang–Rhys factor can't be trusted. The electron is taken from its band's edge, though by this method it first traps itself in this crystal, by 1.85 eV, which would lower the zero-phonon line by as much. In our tests in GaN, this method's emission peaks were 0.15 to 0.9 eV too low.", "Cl₂, H₂, N₂ and O₂ are taken as no richer than at 1000 K and 1 bar, and all else is at 0 K. With the Fermi level less than 0.01 eV below the conduction-band bottom its energy is below zero, so it would form until it had pushed the Fermi level back.", "By this method, the last hole at a charge of +1 is bound hardly more deeply, if at all, than one that traps itself in the perfect crystal, which gains 0.80 eV with its self-interaction avoided. So it may belong or pass to the host, and that charge may not be stable. Each charge's spin was chosen at a k-point that splits degenerate levels, and in PBEsol unless another came close there, so a higher one may be the true one. Only the nearest neighbours are listed, so longer bonds may be left out. HSE06 often makes so wide a gap too narrow, by a few tenths of an eV or, in the widest, by over 2 eV, so levels may lie further from one edge or both than is given, and one just inside the true gap may be missed. The edges' error also passes into the formation energies of charged states, and of those with a shallow or localised carrier."]}, "run_times": {"this_property": ["Our DFT code, r²SCAN single point (26 atoms, 24 k-points): 14 s on 4 vCPUs (Intel Xeon).", "Our DFT code, HSE06 single point with band energies (26 atoms, 12 k-points, bands at 1 k-point): 61 s on 16 vCPUs (Intel Xeon).", "Our DFT code, r²SCAN single point with band energies (26 atoms, 48 k-points, bands at 4 k-points): 13 s on 16 vCPUs (Intel Xeon).", "Our DFT code, r²SCAN DFPT Γ-point phonons, permittivity and Born charges with their ground state (26 atoms, 24 k-points, further k-points of its own for the field's response): 77 s on 16 vCPUs (Intel Xeon).", "pydefect, finite-size charge corrections, 13 runs: 2 to 4 s each on 4 vCPUs, summing to 34 s.", "Its runs, timed or not, include those on the perfect crystal, and any on an element, but not those behind its hull of competing phases."]}}